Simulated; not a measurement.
{"subject": "Diffusion of one P adatom on monolayer 1T-ZrS₂", "series": ["Adatoms on monolayer 1T-ZrS₂, in which the adatom changes", "P adatoms on free-standing monolayers, in which the monolayer changes"], "substrate": "The cell has Zr₁₆S₃₂ and one adatom, in 14.71 × 14.71 Å at 60°, and is 18.4 Å high. The sheet is free-standing, with no atom held, and its unstrained r²SCAN+rVV10 lattice constant is 3.678 Å. The clean slab was relaxed in each semilocal method, also from one random shake, which found nothing lower by over 0.02 eV.", "method": {"r²SCAN+rVV10": "Plane-wave PAW in the DFT code, with a cutoff of 450 eV (the middle of a smooth one), 2 × 2 k-points centred on Γ, Gaussian smearing of 0.01 eV extrapolated to zero, and a dipole correction. Spin is collinear, with a free moment. Each site and saddle is converged to 0.03 eV/Å on DFT's own forces, and each saddle's DFT curvature along its path is negative or nearly zero, unless a doubt says otherwise. Forces had an SCF tolerance of 1e-6 eV an atom, which is looser than the default. Each energy had the default, and the program's search for lower electronic states.", "rev-vdW-DF2": "Converged in the same way at its own lattice constant (-0.4%), with a cutoff of 420 eV. r²SCAN+rVV10's points didn't give its barriers, so it had a search of its own, from those paths.", "PBEsol": "Converged in the same way at its own lattice constant (-1.2%), with a cutoff of 420 eV. r²SCAN+rVV10's points didn't give its barriers, so it had a search of its own, from those paths.", "HSE06+D3(BJ)": "Single points on r²SCAN+rVV10's structures, at 420 eV, with the search for lower electronic states. D3 has its published weights, under which its coefficients can jump along a path, so the barriers are HSE06's without it. Only each route's highest saddle was repeated.", "search": "The learned potential PET-MAD-S v1.6.0 and then PET-OMat-S v1.0.0, corrected to this case's 33 r²SCAN+rVV10 points, proposed the structures. From 8 unlike places it found 4 sites and traced 5 paths between sites. Exchange with the surface's atoms isn't covered. Every energy here is DFT's, but which sites a saddle joins, and the stability of each point in other directions, rest on that corrected potential.", "left_out": "The energies have no zero-point or thermal part, and no spin–orbit coupling. The cell is neutral, and the surface has no defects but those named."}, "known_errors": ["Against 87 measured barriers on flat faces, mostly of metals, r²SCAN+rVV10's median error is 26% (0.08 eV), more often too high than too low, which misses our mark of 20%. Between cases that share an adatom or a substrate and differ by over 0.1 eV, it has the right order in 169 of 186 pairs, with a mean error of 47% of the mean difference. The measurements have errors too, and those of different laboratories sometimes differ severalfold. Only 9 of them aren't on metals (Ge(001), Si(001), TiO2(110), graphene), and there the median error is 31% (0.09 eV), or 26% in PBEsol.", "Against 26 measured adsorption energies of metal atoms, nearly all on metals, r²SCAN+rVV10's median error is 26% (0.53 eV; always guessing the measured median gives 15%), and it binds too strongly in 21. That misses our mark of 10%.", "A harder search from other starts, begun on another potential, was made for 10 random cases of this sort. It changed 1 of 8 barriers by over 0.03 eV (+0.03 eV), and 1 more had a value in only one of the searches. Rearranged structures are only met by chance, and it met one over 0.1 eV below the usual search's lowest in none of those cases. In one its lowest site was 0.4 eV (15%) higher.", "In 5 random cases on sheets, a wider cell changed barriers by a mean of 0.01 eV (2% of their mean size) and at most 0.02 eV, and adsorption energies by a mean of 0.03 eV (1% of their mean size) and at most 0.08 eV. In 1 case the larger cell gave no barrier."], "meanings": "An adsorption energy is from the clean slab and the free atom, and is negative where the atom binds. A barrier for hopping is the highest saddle on the lowest route that was found from the adatom's lowest site to a copy of it, less that site's energy. A structure counts as rearranged, and not as a site, if an atom of the slab has left its place, or if the adatom lies over 2 Å below where it would touch the slab from above (by covalent radii).", "doubts": ["Some of these results are doubtful; see the notes after them."], "energies_eV": {"barrier for hopping, in the easiest direction": {"r²SCAN+rVV10": 0.36, "rev-vdW-DF2": 0.33, "PBEsol": 0.399, "HSE06": 0.37}, "adsorption energy": {"r²SCAN+rVV10": -1.456, "rev-vdW-DF2": -1.752, "PBEsol": -2.206, "HSE06+D3(BJ)": -1.657}}, "agreement_between_methods": ["The barrier for hopping spans 0.069 eV among these 4 methods, or 19% of their mean size.", "The adsorption energy spans 0.750 eV among these 4 methods, or 42% of their mean size.", "They agree on the sign of each energy that more than one of them gives."], "rates_per_second": {"about": "At 25, 100, 250 and 400 °C, for crossing one copy of that saddle from the site that its barrier counts from, by transition-state theory with no tunnelling or recrossing. Every method takes r²SCAN+rVV10's prefactors, which treat the adatom alone, on a held slab, as a quantum harmonic oscillator. The prefactors haven't been checked against measurements, and an error of 0.1 eV in a barrier changes a rate 49-fold at 25 °C and 5.6-fold at 400 °C.", "hopping, in the easiest direction": {"prefactor": "1.9e12, 1.9e12, 1.9e12, 1.9e12 (from vibrations of 2.1, 6.0 and 11.1 THz at the site, and 6.7 and 11.3 THz across the saddle)", "r²SCAN+rVV10": "1.6e6, 2.6e7, 6.5e8, 3.8e9", "rev-vdW-DF2": "5.0e6, 6.6e7, 1.3e9, 6.5e9", "PBEsol": "3.4e5, 7.8e6, 2.7e8, 2.0e9", "HSE06": "1.1e6, 1.9e7, 5.2e8, 3.2e9", "fastest_over_slowest": "15, 8.5, 4.6, 3.3"}}, "routes_in_r²SCAN+rVV10": {"barrier for hopping, in the easiest direction": "Routes of this height span the whole plane. On the corrected potential one of them has 4 moves, of 0.8, 1.3, 1.3 and 0.8 Å, and advances by (-1.8, -3.2) Å."}, "sites_and_saddles_in_r²SCAN+rVV10": {"lowest site": {"place": "0.2 Å from a bond's middle", "nearest_neighbours_A": "1 S at 2.08, 1 Zr at 2.63", "height_over_the_clean_slab's_outermost_atom_A": 1.49, "most_displaced_atom_of_the_slab": "Zr, by 0.43 Å", "adatom's_Bader_charge_e": 0.22, "adatom's_Hirshfeld_moment_muB": 0.68, "cell's_moment_muB": 1.0, "highest_filled_and_lowest_empty_level_at_the_sampled_k_points_from_the_vacuum_eV": {"r²SCAN+rVV10": [-6.1, -5.19], "HSE06+D3(BJ)": [-6.41, -5.0]}, "atoms_around_the_adatom_A": "P 0.00 0.00 0.00; S 1.35 0.78 -1.37; Zr -0.71 -0.41 -2.50; S -0.73 -2.74 -1.39; S -2.74 0.74 -1.39; S 2.96 -2.53 -1.49; S -0.71 3.83 -1.49"}, "saddle of the hop": {"energy_over_the_lowest_site_eV": 0.36, "place": "0.7 Å from the site above a chalcogen of the lower plane", "nearest_neighbours_A": "1 S at 2.07, 1 Zr at 2.59, 1 S at 2.80, 1 S at 2.98, 1 Zr at 3.01", "height_over_the_clean_slab's_outermost_atom_A": 0.97, "most_displaced_atom_of_the_slab": "S, by 0.56 Å", "adatom's_Bader_charge_e": 0.13, "adatom's_Hirshfeld_moment_muB": 0.37, "cell's_moment_muB": 1.0, "highest_filled_and_lowest_empty_level_at_the_sampled_k_points_from_the_vacuum_eV": {"r²SCAN+rVV10": [-6.26, -5.74], "HSE06+D3(BJ)": [-6.54, -5.56]}, "adatom's_rough_share_of_the_motion_along_the_path": 0.64, "atoms_around_the_adatom_A": "P 0.00 0.00 0.00; S -1.86 -0.60 -0.71; Zr 0.45 -1.49 -2.07; S 2.62 -0.42 -0.90; S 0.59 2.79 -0.88; Zr -1.32 1.62 -2.16; S 0.41 0.52 -3.65; Zr 2.38 1.64 -2.43; S 0.44 -3.73 -0.85"}, "other site 1": {"energy_over_the_lowest_site_eV": 0.15, "place": "0.7 Å from the site above Zr", "nearest_neighbours_A": "2 S at 2.18, 1 Zr at 2.58", "height_over_the_clean_slab's_outermost_atom_A": 1.21, "most_displaced_atom_of_the_slab": "S, by 0.26 Å", "adatom's_Bader_charge_e": 0.37, "adatom's_Hirshfeld_moment_muB": 0.07, "cell's_moment_muB": 0.5, "atoms_around_the_adatom_A": "P 0.00 0.00 0.00; S -1.80 0.60 -1.07; S 1.80 0.60 -1.07; Zr 0.00 -0.78 -2.46; S 0.00 -3.01 -1.22; S 0.00 3.61 -1.28"}, "other site 2": {"energy_over_the_lowest_site_eV": 0.336, "place": "0.6 Å from the site above a chalcogen of the lower plane", "nearest_neighbours_A": "1 S at 2.08, 1 Zr at 2.69, 1 Zr at 2.70", "height_over_the_clean_slab's_outermost_atom_A": 0.87, "most_displaced_atom_of_the_slab": "S, by 0.61 Å", "adatom's_Bader_charge_e": 0.07, "adatom's_Hirshfeld_moment_muB": 0.29, "cell's_moment_muB": 1.0, "highest_filled_and_lowest_empty_level_at_the_sampled_k_points_from_the_vacuum_eV": {"r²SCAN+rVV10": [-6.27, -5.88]}, "atoms_around_the_adatom_A": "P 0.00 0.00 0.00; S -1.74 -1.00 -0.54; Zr 0.53 -1.71 -2.01; Zr -1.22 1.32 -2.01; S 0.74 2.61 -0.79; S 2.63 -0.66 -0.79; S 0.49 0.28 -3.59; Zr 2.46 1.42 -2.34; S 0.52 -3.96 -0.76; S -3.17 2.43 -0.76"}}, "in_the_other_searches": {"rev-vdW-DF2": {"lowest site": {"place": "0.6 Å from the site above Zr", "nearest_neighbours_A": "2 S at 2.18, 1 Zr at 2.61", "size_of_the_adatom's_moment_muB": 0.0}, "saddle of the easiest hop": {"place": "0.8 Å from the site above a chalcogen of the lower plane", "nearest_neighbours_A": "1 S at 2.10, 1 Zr at 2.57", "size_of_the_adatom's_moment_muB": 0.36}}, "PBEsol": {"lowest site": {"place": "0.6 Å from the site above Zr", "nearest_neighbours_A": "2 S at 2.16, 1 Zr at 2.59", "size_of_the_adatom's_moment_muB": 0.0}, "saddle of the easiest hop": {"place": "0.8 Å from the site above a chalcogen of the lower plane", "nearest_neighbours_A": "1 S at 2.14, 1 S at 2.47, 1 Zr at 2.53", "size_of_the_adatom's_moment_muB": 0.35}}}, "clean_surface": {"band_edges_on_a_Γ_centred_3x3_mesh_from_the_vacuum_eV": {"r²SCAN+rVV10": [-6.8, -5.26], "HSE06+D3(BJ)": [-7.11, -5.08]}, "the_same_at_the_k_points_of_the_adatom's_runs,_which_can_miss_the_edges": {"r²SCAN+rVV10": [-6.8, -5.27], "HSE06+D3(BJ)": [-7.11, -5.08]}}, "free_atom": {"moment_muB": {"r²SCAN+rVV10": 3.0, "rev-vdW-DF2": 3.0, "PBEsol": 3.0, "HSE06+D3(BJ)": 3.0}}, "notes_on_the_results": {"doubts": ["In r²SCAN+rVV10 the other site 1 has partly filled or nearly touching levels, so the energy and moment there may depend on the cell and the k-mesh, and no polaron was sought."]}, "run_times": ["r²SCAN+rVV10 scan of a sheet's lattice constant in the DFT code (3 atoms): 15 s on 8 vCPUs (AMD EPYC).", "r²SCAN+rVV10 relaxation of a clean slab (48 atoms): 91 s on 16 vCPUs (AMD EPYC).", "search for sites and paths on the learned potential PET-MAD-S v1.6.0 (49 atoms): 75 s on 8 vCPUs (AMD EPYC).", "r²SCAN+rVV10 single points that steer the search in the DFT code, 8 runs (49 atoms): 42 to 145 s each on 16 vCPUs (AMD EPYC).", "search for sites and paths on the learned potential PET-OMat-S v1.0.0, corrected to the DFT points so far, 15 runs (49 atoms): 84 to 196 s each on 8 vCPUs (AMD EPYC, Intel Xeon).", "r²SCAN+rVV10 points that settle a minimum, and its search for lower states, in the DFT code, 3 runs (49 atoms): 154 to 224 s each on 16 vCPUs (AMD EPYC).", "r²SCAN+rVV10 points that settle a saddle, and its search for lower states, in the DFT code (49 atoms): 391 s on 16 vCPUs (AMD EPYC).", "r²SCAN+rVV10 single point of a clean slab, with the search for lower states, in the DFT code (48 atoms): 91 s on 16 vCPUs (AMD EPYC).", "r²SCAN+rVV10 states of a free atom in the DFT code (1 atoms): 36 s on 8 vCPUs (AMD EPYC).", "r²SCAN+rVV10 single point of a clean slab, for its band edges, in the DFT code (48 atoms): 8 s on one H200.", "r²SCAN+rVV10 single points for the adatom's vibrations in the DFT code, 2 runs (49 atoms): 120 to 139 s each on 16 vCPUs (AMD EPYC).", "rev-vdW-DF2 scan of a sheet's lattice constant in the DFT code (3 atoms): 20 s on 8 vCPUs (AMD EPYC).", "rev-vdW-DF2 relaxation of a clean slab, 2 runs (48 atoms): 13 to 60 s each on 16 vCPUs (AMD EPYC).", "rev-vdW-DF2 single point of a clean slab, with the search for lower states, in the DFT code (48 atoms): 45 s on 16 vCPUs (AMD EPYC).", "rev-vdW-DF2 states of a free atom in the DFT code (1 atoms): 26 s on 8 vCPUs (AMD EPYC).", "rev-vdW-DF2 points that settle a minimum, and its search for lower states, in the DFT code, 3 runs (49 atoms): 108 to 112 s each on 16 vCPUs (AMD EPYC).", "rev-vdW-DF2 points that settle a saddle, and its search for lower states, in the DFT code (49 atoms): 189 s on 16 vCPUs (AMD EPYC).", "rev-vdW-DF2 single points that steer the search in the DFT code, 3 runs (49 atoms): 59 to 68 s each on 16 vCPUs (AMD EPYC).", "PBEsol scan of a sheet's lattice constant in the DFT code (3 atoms): 11 s on 8 vCPUs (AMD EPYC).", "PBEsol relaxation of a clean slab, 2 runs (48 atoms): 12 to 39 s each on 16 vCPUs (AMD EPYC).", "PBEsol single point of a clean slab, with the search for lower states, in the DFT code (48 atoms): 30 s on 16 vCPUs (AMD EPYC).", "PBEsol states of a free atom in the DFT code (1 atoms): 12 s on 8 vCPUs (AMD EPYC).", "PBEsol points that settle a minimum, and its search for lower states, in the DFT code, 2 runs (49 atoms): 79 to 83 s each on 16 vCPUs (AMD EPYC).", "PBEsol points that settle a saddle, and its search for lower states, in the DFT code, 3 runs (49 atoms): 116 to 219 s each on 16 vCPUs (AMD EPYC).", "PBEsol single points that steer the search in the DFT code, 3 runs (49 atoms): 35 to 60 s each on 16 vCPUs (AMD EPYC).", "HSE06+D3(BJ) single point of a clean slab, with the search for lower states, in the DFT code (48 atoms): 27 s on one H200.", "HSE06+D3(BJ) states of a free atom in the DFT code (1 atoms): 20 s on 8 vCPUs (AMD EPYC).", "HSE06+D3(BJ) single point of a clean slab, for its band edges, in the DFT code (48 atoms): 14 s on one H200.", "HSE06+D3(BJ) single points, with the search for lower states, in the DFT code (49 atoms): 37 s on one H200."]}